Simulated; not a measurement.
{"formula": "NbN", "space_group": "P-6m2", "property": "surface energy and work function", "of": {"face": "(1 0 -1 1)", "terminations": ["N, with Nb at 0.32 Å beneath it as cut", "Nb, with N at 0.32 Å beneath it as cut"]}, "method": {"name": "r²SCAN on a slab", "program": "dft", "known_error": "In our r²SCAN tests, work functions were 0.2 eV too low on average and up to 0.7 (37 faces of 16 crystals), and five elements' mean surface energies within 21% of measurement; compounds' are untested."}, "notes": ["The surface stress is rough: in our test on one face of a metal, it went from 0.8 to 1.9 N/m with the mesh and the thickness.", "The slab's two sides differ, so its energy and stress are their means, and any pair of numbers is in the order of the terminations.", "The slab is bare and stoichiometric. A learned potential (PET-OMat) chose its cut and starting positions, from which r²SCAN relaxed it, with its middle held. A reconstruction may have been missed, and no other thickness was tried.", "The remaining notes are on the crystal's structure and ground state.", "A real form can lie above another if it is made at high pressure or temperature. DFT can also misrank two forms, as r²SCAN puts rutile above anatase, and hcp Co above bcc."], "values": {"mean_surface_energy_J_per_m2": 3.04, "work_function_eV": [3.3, 3.48], "mean_tensile_surface_stress_averaged_over_directions_N_per_m": 4.4, "outer_atoms_move_out_from_slab_middle_A": [{"N": -0.09}, {"Nb": -0.04}]}, "measured": ["Measured on NbN (phase not stated): work function 3.92 eV."], "structure": {"cell": {"a": 2.953, "c": 2.877}, "sites": [["Nb", "1a", 0, 0, 0], ["N", "1d", "1/3", "2/3", 0.5]], "relaxed_in": "r²SCAN", "starting_structure": "a calculated one from the Materials Project", "slab": {"atoms": 16, "thickness_A": 15.3, "surface_cell": {"a": 2.95, "b": 4.12, "gamma": 69.0}}}, "ground_state": {"method": "r²SCAN", "program": "dft", "energy_above_hull_meV_per_atom": 6, "magnetic_order": "none"}, "notes_on_the_results": {"notes": ["The cut breaks 26.4 Nb–N (2.23 Å) and 26.4 Nb–Nb (2.88 to 2.95 Å) bonds per nm², for the two new faces together.", "The remaining notes are on the crystal's structure and ground state.", "The crystal lies 6 meV per atom above another structure of this formula, one built by analogy with a form of TaN, in space group P-62m."]}, "run_times": {"this_property": ["The learned potential PET-OMat, first guess at the structure, which DFT may not use (2 atoms): 9 s on 4 vCPUs (AMD EPYC).", "The learned potential PET-OMat, screening and relaxations of candidate slabs, 3 runs (at most 112 atoms): from 23 s (1 face) to 84 s (12 faces) on 16 vCPUs, summing to 2.2 min.", "r²SCAN relaxation in a fixed cell, 3 runs (cell with vacuum): from 43 s (16 atoms, 169 k-points, 5 steps) to 79 s (20 atoms, 104 k-points, 7 steps) on 16 vCPUs (AMD EPYC), summing to 3.3 min.", "r²SCAN single point, 4 runs: from 13 s (2 atoms, 9,386 k-points) to 34 s (2 atoms, 12,274 k-points) on 4 vCPUs (AMD EPYC), summing to 95 s.", "r²SCAN single point, 2 runs (cell with vacuum): 18 s (16 atoms, 361 k-points) and 53 s (20 atoms, 209 k-points) on 16 vCPUs (AMD EPYC).", "Together these used 1.9 vCPU-hours.", "These runs were for 3 cuts of its faces together."]}}